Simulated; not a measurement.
{"formula": "La3UO6Cl3", "space_group": "P6_3/m", "property": "effective masses", "method": {"name": "r²SCAN without spin–orbit coupling or phonons, as the bare bands' conductivity masses, averaged over each edge's carriers at 300 K", "program": "The DFT code and BoltzTraP2 26.3.1"}, "notes": ["A carrier's mass is the harmonic mean over directions.", "The distance to the next band is the least at one k-point, among the states within 0.1 eV of the edge.", "A density-of-states mass gives the effective density of states at 300 K, and can lie under the conductivity mass where a band isn't parabolic.", "In reality an actinide's 5f bands are much changed by spin–orbit coupling and by correlation, which are left out, so the figures for any edge that is made of them are only a rough guide.", "The remaining notes are on the crystal's structure and ground state.", "Where empty 5f levels set the gap, that in r²SCAN can be far narrower than a hybrid functional's, and we haven't tested it against measurement.", "With spin–orbit coupling a gap in r²SCAN is usually too narrow, so it needn't be nearer the real one than the gap without."], "caution": "Some of these results are doubtful; see the notes after them.", "values": {"electron_mass_mₑ": 8.2, "electron_masses_by_direction_mₑ": {"in the ab plane": 9.1, "along c": 6.8}, "electron_density_of_states_mass_mₑ": 5.8, "effective_density_of_conduction_states_at_300_K_per_cm3": 3.5e+20, "conduction_bottom_at": "Γ", "distance_to_the_next_conduction_band_eV": 0.0, "hole_mass_mₑ": 1.8, "hole_masses_by_direction_mₑ": {"in the ab plane": 1.8, "along c": 1.6}, "hole_density_of_states_mass_mₑ": 1.6, "effective_density_of_valence_states_at_300_K_per_cm3": 5e+19, "valence_top_at": "Γ", "distance_to_the_next_valence_band_eV": 0.22}, "structure": {"cell": {"a": 9.564, "c": 5.632}, "sites": [["La", "6h", 0.405, 0.0898, 0.25], ["U", "2c", "1/3", "2/3", 0.25], ["O", "12i", 0.1531, 0.5193, 0.0095], ["Cl", "6h", 0.0578, 0.8075, 0.25]], "relaxed_in": "r²SCAN", "starting_structure": "a calculated one from the Materials Project"}, "ground_state": {"method": "r²SCAN", "program": "dft", "energy_above_hull_meV_per_atom": 0, "magnetic_order": "none"}, "notes_on_the_results": {"on_the_method": {"known_error": "We have no test on bands as narrow as its electrons', whose masses depend strongly on the functional, and whose real carriers often hop as small polarons."}}, "run_times": {"this_property": ["r²SCAN single point with band energies, 4 runs (26 atoms, 36 k-points): from 12 s (bands at 25 k-points) to 71 s (bands at 320 k-points) on 16 vCPUs (AMD EPYC), summing to 2.8 min.", "BoltzTraP2, band interpolation and Boltzmann transport (26 atoms, 6 bands, 89 irreducible k-points): 4 s on 4 vCPUs (AMD EPYC).", "Together these used 45 vCPU-minutes."]}}